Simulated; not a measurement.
{"formula": "BaIr2In2", "space_group": "I4/mmm", "property": "orbital make-up of the electronic states", "method": {"name": "r²SCAN, with Löwdin's projections of the states", "program": "our DFT code", "known_error": "In our tests on 61 crystals, our DFT code and VASP agreed within 0.05 eV on a centre and 1 point on a share nine times in ten, but another choice of orbitals often changes a share by 10 to 60% of itself, and typically moves a centre by 0.1 eV, or by 0.3 for an early metal's d and 0.7 for a metal's p."}, "notes": ["Our DFT code projects the states on free atoms' orbitals, made orthogonal by Löwdin's method, and our own script averages over energy, so counts and shares are approximate.", "A shell's centre is the mean energy of the middle 80% of its filled states, over all its element's atoms, and its marks are the means around their 10% and 90% points. Its count includes its share of the bonds, so a formally empty shell has one too.", "Energies are from the Fermi level, and states are counted down to −12 eV, or −17 for Ba 5p, In 5s and In 5p. A shell may have gaps between its marks, so its centre is a mean and needn't be a level. Weight in a distant band can pull a mark far out, and the centre too.", "Densities of states are of both spins, and are converged to about 5%, except beside narrow peaks and in dips. Those at the Fermi level are averaged over about 0.1 eV, so beside a steep edge they take in its tail.", "The rest of the states lies in shells that aren't named, such as most elements' outer s, or in no orbital, as between the atoms. Most metals' empty p shells aren't projected on, so their neighbours' counts and shares take in part of that weight.", "The empty d shell of Ba is projected on for the shares, and not for the counts.", "The d shell of Ba is wide enough to take in part of the neighbours' states, so its weight at the Fermi level can be too high.", "These states are calculated without spin–orbit coupling, which would split Ba 5p, In 5p and Ir 5d."], "values": {"filled_shells": {"Ba 5p": {"electrons_per_atom": 5.9, "centre_eV": -13.28, "lower_mark_eV": -13.4, "upper_mark_eV": -12.3}, "Ir 5d": {"electrons_per_atom": 8.2, "centre_eV": -2.5, "lower_mark_eV": -4.2, "upper_mark_eV": -1.0}, "In 5s": {"electrons_per_atom": 1.2, "centre_eV": -5.89, "lower_mark_eV": -8.1, "upper_mark_eV": -2.3}, "In 5p": {"electrons_per_atom": 2.1, "centre_eV": -3.37, "lower_mark_eV": -8.0, "upper_mark_eV": -0.8}}, "states_at_the_fermi_level_per_eV_per_atom": 0.46, "mean_states_per_eV_per_atom_in_ranges_from_the_fermi_level": {"−1.5 to 0 eV": 0.66, "−0.3 to 0 eV": 0.51, "0 to 0.3 eV": 0.57, "0 to 1.5 eV": 0.59}, "shares_at_the_fermi_level_percent": {"Ir 5d": 45, "In 5p": 30, "Ba 5d": 10, "In 5s": 5, "the rest": 11}, "states_at_the_fermi_level_per_eV_per_atom_of_its_element": {"Ba 5d": 0.24, "Ir 5d": 0.52, "In 5s": 0.053, "In 5p": 0.35}}, "structure": {"cell": {"a": 4.588, "c": 11.151}, "sites": [["Ba", "2a", 0, 0, 0], ["Ir", "4e", 0, 0, 0.3903], ["In", "4d", 0, 0.5, 0.25]], "relaxed_in": "r²SCAN", "starting_structure": "a calculated one from the Alexandria database"}, "ground_state": {"method": "r²SCAN", "program": "our DFT code", "energy_above_hull_meV_per_atom": 10, "magnetic_order": "none"}, "notes_on_the_results": {"notes": ["Within 1.5 eV of the Fermi level the density of states, per eV and atom and averaged over about 0.1 eV, is highest (1.60) at the lower end of that range. Within 1.5 eV of the Fermi level it is lowest (0.22) at −0.90 eV."]}, "run_times": {"this_property": ["Our DFT code, r²SCAN single point with density of states, 2 runs (5 atoms, 9×9×9 k-mesh, 16×16×16 k-mesh for the density of states): 9 to 12 s each on 16 vCPUs (AMD EPYC).", "Of these, the runs added for the analysis of the shells (methods run: r²SCAN) used 2.4 vCPU-minutes.", "Of these, the runs added for the analysis of the Fermi level (methods run: r²SCAN) used 3.2 vCPU-minutes.", "A calculation may also rest on runs that weren't added for it."]}}